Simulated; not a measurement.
{"material": "amorphous Zr₆₄Y₃₆ oxynitride with 50% N", "nominal_atomic_percent": {"N": 29.64, "O": 29.64, "Y": 14.66, "Zr": 26.06}, "how_its_cells_were_made": "The learned potential PET-MAD-S 1.6 cooled 6 melts of about 100 atoms (starting temperature 4000 to 4400 K) at 95 to 790 K/ps, with its pressure corrected to DFT's, to 45% of their starting temperature, and then to 300 K in a few ps. VASP, in r²SCAN+rVV10 without spin, then relaxed each glass's atoms and volume at 0 K. Springs kept the hot anions from pairing. So fast a quench leaves more disorder than a real glass has, and the composition may really crystallise or unmix.", "cell": "Number 3 of 6. One cell's values scatter about the glass's.", "atoms_in_the_cell": {"N": 29, "O": 29, "Y": 15, "Zr": 25}, "structure": {"method": "A learned potential's quench, last relaxed in r²SCAN+rVV10 by our DFT code.", "cubic_cell_side_angstrom": 11.209, "positions_angstrom": {"N": [[1.62, 1.7, 4.11], [10.76, 7.3, 4.2], [8.34, 0.46, 6.62], [9.14, 7.37, 6.96], [4.95, 8.29, 0.8], [4.79, 3.88, 0.16], [10.69, 10.35, 4.65], [3.65, 1.64, 2.26], [1.97, 2.77, 0.04], [9.44, 8.78, 1.14], [7.98, 9.03, 3.98], [7.07, 6.63, 1.83], [4.53, 3.85, 8.56], [3.53, 0.3, 6.63], [6.21, 9.61, 6.22], [0.83, 4.85, 5.19], [0.56, 9.95, 7.34], [3.93, 6.05, 6.21], [2.6, 10.5, 0.94], [5.08, 8.31, 3.84], [3.89, 6.4, 9.96], [3.07, 3.14, 6.11], [1.3, 5.45, 10.83], [4.46, 9.61, 9.02], [3.78, 6.09, 2.0], [4.55, 3.92, 3.82], [5.49, 0.53, 4.33], [9.9, 6.61, 9.84], [1.68, 3.87, 8.42]], "O": [[0.05, 10.88, 2.14], [7.19, 3.72, 7.84], [5.5, 1.51, 8.4], [6.68, 10.38, 1.39], [7.09, 6.99, 10.37], [2.62, 9.96, 4.0], [1.36, 8.51, 9.87], [10.42, 3.5, 10.26], [10.22, 2.13, 5.14], [6.33, 6.5, 7.46], [8.15, 0.64, 3.13], [7.48, 3.23, 2.15], [7.52, 4.37, 10.4], [5.19, 0.81, 11.08], [1.31, 7.74, 1.64], [8.86, 4.66, 5.18], [2.45, 7.23, 4.21], [9.53, 5.17, 1.43], [7.24, 10.07, 9.88], [7.72, 1.67, 11.1], [2.49, 0.86, 9.24], [11.18, 1.77, 7.38], [9.88, 4.59, 7.64], [10.32, 2.46, 1.45], [10.57, 11.11, 10.33], [0.68, 6.54, 7.49], [3.15, 8.81, 6.62], [1.52, 4.38, 2.46], [6.41, 5.83, 4.74]], "Y": [[0.44, 1.72, 9.52], [7.86, 5.03, 3.22], [10.18, 1.24, 3.24], [7.24, 7.68, 5.75], [8.57, 10.81, 0.14], [5.56, 4.55, 6.54], [4.52, 7.53, 8.01], [8.87, 2.92, 6.7], [10.68, 8.23, 8.44], [1.2, 8.83, 5.42], [3.33, 8.51, 2.37], [6.22, 1.31, 2.04], [8.03, 5.84, 8.64], [0.44, 9.65, 0.38], [6.49, 10.88, 8.0]], "Zr": [[2.67, 10.25, 8.05], [3.54, 2.08, 7.82], [9.87, 8.99, 3.29], [6.04, 3.04, 9.7], [4.47, 6.22, 4.11], [3.86, 2.03, 4.42], [0.94, 2.77, 5.63], [3.62, 3.98, 1.96], [10.24, 5.96, 5.96], [5.49, 6.3, 0.36], [6.58, 8.55, 2.42], [4.45, 10.04, 5.31], [2.3, 7.14, 11.01], [1.08, 6.2, 3.32], [0.49, 3.86, 0.84], [2.23, 5.15, 6.73], [1.94, 0.17, 2.8], [0.01, 5.1, 9.14], [8.65, 3.33, 0.5], [8.8, 6.92, 0.4], [3.14, 4.38, 10.0], [3.28, 1.11, 0.26], [7.41, 10.93, 4.85], [5.39, 9.9, 10.82], [10.41, 0.06, 6.43]]}}, "density": {"method": "The volume that VASP's r²SCAN+rVV10 gave after the learned potential's quench.", "known_error": "It was 4% from the measured density (root mean square) in 45 oxide glasses and dense films.", "g_per_cm3": 5.29}, "thermal_conductivity": {"method": "Calculated by the harmonic theory of Allen and Feldman, in r²SCAN+rVV10 without spin, by our plane-wave PAW DFT code. That relaxed the cell's atoms again at its volume, to 0.003 eV/Å, and found its force constants by perturbation theory, at 500 eV and Γ. They were interpolated to 4×4×4 wavevectors, with the long-ranged forces of the Born charges. A mode's diffusivity sums its couplings to the others by the heat flux, and we gave that sum's delta function a Gaussian's standard deviation of 1.1 meV, which is four spacings of the lower half of the modes. The modes have Bose–Einstein statistics, and the structure is frozen at every temperature. Anharmonicity, the long free paths of sound waves, any electrons' heat and a film's interfaces are left out.", "known_error": "It usually reads low, and it failed its check on films. For about 55 bulk oxide glasses at room temperature, it gave a median 0.8 of the measured value, and 0.65 to 1.1 for eight in ten. About a quarter of those were measured as diffusivities, which we multiplied by our own heat capacities. For 19 oxide and nitride films the median was 0.8 too, but that range was 0.5 to 1.6, and it predicted the changes between one laboratory's films no better than assuming none. In–Zn and In–Ga–Zn oxides read 0.45 to 0.75, and no oxide of Hf or Zr could be checked. Other temperatures are nearly unchecked, and the cold values can be much lower still, as Si₃N₄'s was at 100 K.", "cautions": ["Some of these results are doubtful; see the notes after them."], "at_300_k_w_per_m_k": 0.895, "along_x_y_and_z_at_300_k_w_per_m_k": [0.905, 0.89, 0.89], "by_temperature_w_per_m_k": {"100 K": 0.464, "150 K": 0.637, "200 K": 0.757, "250 K": 0.839, "300 K": 0.895, "400 K": 0.963, "500 K": 1.0, "600 K": 1.02}, "notes_on_the_results": {"cautions": ["In this cell, some interpolated modes away from Γ are imaginary, and are left out."]}}, "dielectric_response": {"method": "Perturbation theory in r²SCAN+rVV10 by our DFT code, on a shifted 2×2×2 mesh, with the ions' part from the harmonic modes at Γ. One soft mode can dominate that part in a cell.", "known_error": "These weren't themselves checked against measurements. In 356 oxide cells both constants were a median 2% above those of a method in VASP, whose static constant erred by about 25% against measured oxides. That one was 1.6 to 1.8 times too high for five of nine films with much La or Zr, and only 0.4 to 0.6 of the four highest measured constants, those of Nb₂O₅, SrTa₂O₆, LaLuO₃ and a bismuth borate.", "electronic_dielectric_constant": 5.9, "static_dielectric_constant": 26.5, "mean_born_charges_e": {"N": -3.37, "O": -2.7, "Y": 3.89, "Zr": 4.7}}, "notes_on_the_results": {"remarks": ["4 of the 6 melts showed Bragg peaks at first, and ended amorphous only when cooled again, faster."]}, "run_times": ["r²SCAN+rVV10 relaxation, perturbation theory with a field and Allen–Feldman sums in our DFT code (98 atoms): 608 s on 16 vCPUs (AMD EPYC)."]}